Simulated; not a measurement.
{"formula": "C10H14N8NiO2", "space_group": "C2/m", "property": "refractive index and optical absorption", "method": {"name": "r²SCAN+rVV10 by independent particles, moved to HSE06's gap, without excitons, local fields, phonons or spin–orbit coupling", "program": "dft", "known_error": "We have no test on magnets, and in our tests on 54 other crystals with direct gaps over 1.2 eV, it missed the refractive index measured below the gap by 3% on average."}, "notes": ["In a magnet one shift for all transitions is crude, and those within an ion's own shell, which colour many such crystals, are missing. Local fields would lower the index and the absorption most for light polarised perpendicular to its chains.", "The onsets share the error of HSE06's gap. In our tests on 44 magnetic insulators of 3d metals, HSE06 missed the measured gap, mostly an edge of absorption, by 0.7 eV on average, and was usually too wide.", "Coordinates of k are in the reciprocal axes of the conventional cell.", "The remaining notes are on the crystal's structure and ground state.", "Without a U, the gap in r²SCAN+rVV10 of a compound with moments on an open d shell can be several times too narrow.", "r²SCAN+rVV10 can choose the wrong magnetic order, or give one to a crystal that really has none."], "caution": "The crystal's structure or ground state is in some doubt; see the notes after the results.", "values": {"refractive_index_at_long_wavelengths": 1.64, "electronic_permittivity": 2.68, "refractive_index_at_589_nm": 1.66, "refractive_index_at_589_nm_by_polarisation": {"at 11° from a": 1.56, "at 33° from c": 1.61, "along b": 1.79}, "birefringence_at_long_wavelengths": 0.219, "birefringence_at_589_nm": 0.237, "abbe_number": 44, "onset_of_direct_absorption_at_1_per_μm_eV": 5.39, "onset_above_band_gap_eV": 0.52, "onset_of_direct_absorption_at_10_per_μm_eV": 6.01, "direct_absorption_at_589_nm_per_μm": 0, "efficiency_of_an_ideal_solar_cell_0.5_μm_thick_by_direct_absorption_percent": 0.0}, "structure": {"cell": {"a": 12.975, "b": 7.304, "c": 7.962, "beta": 112.14}, "sites": [["Ni", "2a", 0, 0, 0], ["C", "4i", 0.18, 0, 0.3473], ["C", "4i", 0.1868, 0, 0.6568], ["C", "4i", 0.3601, 0, 0.5952], ["C", "8j", 0.1151, 0.3456, 0.9289], ["O", "4i", 0.0763, 0, 0.2797], ["N", "4i", 0.2392, 0, 0.5246], ["N", "4i", 0.3705, 0, 0.1388], ["N", "8j", 0.105, 0.1998, 0.9808], ["H", "4i", 0.0969, 0, 0.5883], ["H", "4i", 0.2295, 0, 0.2621], ["H", "4i", 0.3886, 0, 0.4829], ["H", "8j", 0.108, 0.3783, 0.3213], ["H", "8j", 0.2128, 0.1211, 0.743]], "relaxed_in": "r²SCAN+rVV10", "starting_structure": "a measured one from the Crystallography Open Database"}, "ground_state": {"method": "r²SCAN+rVV10", "program": "dft", "energy_above_hull_meV_per_atom": 225, "magnetic_order": "ferromagnetic", "kind_of_order_is_decided_in_this_method": false}, "notes_on_the_results": {"notes": ["Every transition is moved up by 2.06 eV, which makes the least direct gap 5.25 eV, as in HSE06. The band gap in HSE06 is 4.87 eV, and without a phonon or the flip of a spin nothing is absorbed between the two.", "The transition across r²SCAN+rVV10's least direct gap, at the zone-boundary point k = (0, 0, 0.5), is forbidden or nearly so: its Kane energy 2|p|²/m is under 0.01 eV. The first transition at that point whose mean Kane energy is 1 eV or more lies 0.82 eV higher.", "Some polarisation reaches 1 per μm at 5.25 eV, and at 5.99 eV all of them do, a spread of 0.74 eV. The first polarisation lies along b and the last at 10° from a, 90° apart. In between, the strongest absorption falls back to 1.1 per μm, at 5.32 eV.", "Up to 12 eV, the mean ε₂, smoothed by 0.1 eV, has 7 peaks, of which the lowest in energy and the most prominent are 0.60 at 6.0 eV, 3.6 at 7.5 eV, 2.7 at 9.0 eV and 2.0 at 10.7 eV.", "The remaining notes are on the crystal's structure and ground state.", "The magnetic order is undecided, since the lowest states are too close to rank with confidence. The spins lie 7.3 Å or more apart and hardly couple, so they would be paramagnetic at all but the lowest temperatures.", "The gap depends on the order: in r²SCAN+rVV10 and on the same k-points, another state, with opposed spins and no net moment, has a gap that is 0.26 eV wider."]}, "run_times": {"this_property": ["HSE06 single point with band energies (35 atoms, 18 k-points, bands at 6 k-points, spin-polarised): 41 s on 16 vCPUs (AMD EPYC).", "r²SCAN+rVV10 single point with independent-particle optics (35 atoms, 144 k-points, 153 bands, k·p interpolation between the k-points, spin-polarised): 72 s on 16 vCPUs (AMD EPYC).", "r²SCAN+rVV10 single point with independent-particle optics (35 atoms, 144 k-points, 1 k-point for the optics, 55 empty bands, spin-polarised): 65 s on 16 vCPUs (AMD EPYC).", "Together these used 47 vCPU-minutes."]}}